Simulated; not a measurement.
{"step": "CHCCH* → CHCC* + H*", "face": "CoSi₂(110)", "about": "Part of a network of reactions for the thermal atomic layer deposition of CoSi2 on itself. The slab was cut from the crystal at rev-vdW-DF2's lattice (a = 5.349 Å), and is 7.6 Å thick, with its lowest 60% of atoms held and Co and Si outermost. In rev-vdW-DF2 its surface energy is 16% above that of the lowest face that was tried, (111), at chemical potentials midway between those of the film's equilibria with its two neighbouring solids. In rev-vdW-DF2's tests of this slab with Cl, CO and an adatom, a finer k-mesh than the energies' moved an energy of adsorption by up to 0.03 eV (1.8%), a wider cell (where the site was the same) by 0.02 eV (1.3%), and more held layers by 0.03 eV (1.8%), where the percentages are of those energies' mean size.", "method": "Plane-wave PAW DFT in our DFT code. rev-vdW-DF2 made the structures and vibrations, from starts that learned potentials proposed, and r²SCAN+rVV10, optB88-vdW and RPBE are single points on those structures. optB88-vdW is close kin to rev-vdW-DF2, so their agreement shows little, and RPBE has no dispersion, so it binds large fragments too weakly. A star marks what is adsorbed. Each fragment is alone in its cell on a clean face, where a film that grows is crowded and rough. Energies are electronic, with no zero-point energy unless they say so. The slab is Co30Si60, with its lowest 54 atoms held, in a cell of 1.21 nm² by 22.5 Å, with a dipole correction. Its k-mesh is 2×2 shifted for structures and 3×3 shifted for energies, which are extrapolated from a Gaussian smearing of 0.2 eV. Each energy had a search for lower electronic states. rev-vdW-DF2's also tested for a magnet, and the other methods have spin only where it found one. Wavenumbers are with the slab held still, so by the reduced mass the stretch of a bond to one of its atoms is too low, by up to about half where that atom is much the lighter. Reactants and products are each at their lowest found, and apart, from runs that aren't among those timed here. Atoms count as bonded within 1.22 times the sum of their covalent radii plus 0.1 Å, and hollows of different stacking aren't told apart.", "search": "The learned potential PET-MAD began 18 scans and 40 guesses with the bonds half made, and refined the lowest, which it also tried at 24 other places. Another learned potential climbed from 32 copies of the lowest tops. DFT tried 4 of the lowest paths, and a lower one may exist. Moves between sites and conformers are taken to be faster than the step. One calculator jumped between all these structures, which is the likely cause of any warning on its trajectory's energy.", "known_errors": ["Against 15 barriers of small molecules on Ru, Rh, Ir and NiAl, derived from measurements (three are those of functionals that match molecular beams, one of them RPBE), the mean absolute error was 0.41 eV (46% of the mean size) in rev-vdW-DF2, 0.50 (55%) in r²SCAN+rVV10, 0.35 (39%) in optB88-vdW and 0.16 (18%) in RPBE. On average rev-vdW-DF2 put the 7 from the gas 0.56 eV (77%) too low, the 5 splittings on the surface 0.29 eV (31%) too low and the 3 recombinations 0.28 eV (22%) too high. In rev-vdW-DF2, 29 differences between them of over 0.2 eV (0.87 on average) were 58% off, and 86% had the right sign. So rev-vdW-DF2 missed our pass mark (0.2 eV and 25%, with differences under 50% off and 85% right in sign). RPBE met it. Trends between faces are barely tested. No measured case had a halogen, a precursor or a large ligand, or was on Mo or a silicide.", "A random 162 steps were searched again on PET-MAD alone, about three times as hard and from another seed. In rev-vdW-DF2 its top was over 0.1 eV lower (about 14% of a typical barrier) in 24, and that much higher in 11. Only 10 of the lower ones were converged saddles that lead to the products, and those were at most 0.5 eV lower.", "As a test of the program alone, VASP made r²SCAN+rVV10 single points on the same structures for 1099 steps of smaller fragments without spin. Its barriers differed from our DFT code's by a mean 0.004 eV (0.6% of their mean size), and by at most 0.03."], "outcome": "The top is a saddle that was converged on DFT's forces, with a negative curvature along its mode. DFT relaxations from its two sides gave the structures before and after it. Those could stop at 0.05 eV/Å, so either may be a shelf and no true minimum.", "top_above_the_reactants_eV": {"rev-vdW-DF2": 0.76, "r²SCAN+rVV10": 0.75, "optB88-vdW": 0.85, "RPBE": 0.97, "range": "0.22 eV, 26% of their mean size (0.10 eV without RPBE)"}, "reaction_energy_eV": {"rev-vdW-DF2": 0.08, "r²SCAN+rVV10": -0.1, "optB88-vdW": 0.15, "RPBE": 0.29, "range": "0.39 eV, 252% of their mean size (0.25 eV without RPBE)", "signs": "differ"}, "rates": {"about": "By transition-state theory, at kT/h over the highest in free energy of the top and the two sides, with no tunnelling, diffusion or count of equivalent paths. Where two fragments meet, a constant is per site, and is to be multiplied by both coverages. The adsorbate's atoms vibrate harmonically on a rigid slab, with imaginary modes and those under 50 cm⁻¹ raised to that, which understates the entropy of what is loosely bound.", "°C": [200, 300, 400], "forward": {"rev-vdW-DF2_zero_point_change_to_the_top_eV": -0.15, "rev-vdW-DF2_prefactor_over_the_top_at_300_°C_per_s": "1.2e+13", "log10_rate_constant_per_s": {"rev-vdW-DF2": [6.5, 7.7, 8.5], "r²SCAN+rVV10": [6.6, 7.8, 8.7], "optB88-vdW": [5.5, 6.9, 7.9], "RPBE": [4.2, 5.8, 7.0], "range": [2.4, 2.0, 1.7], "range_without_RPBE": [1.1, 0.9, 0.8]}}, "backward": {"rev-vdW-DF2_zero_point_change_to_the_top_eV": -0.05, "rev-vdW-DF2_prefactor_over_the_top_at_300_°C_per_s": "1.2e+13", "log10_rate_constant_per_s": {"rev-vdW-DF2": [6.2, 7.5, 8.4], "r²SCAN+rVV10": [4.5, 6.1, 7.2], "optB88-vdW": [6.1, 7.3, 8.2], "RPBE": [6.2, 7.5, 8.4], "range": [1.7, 1.4, 1.2], "range_without_RPBE": [1.7, 1.4, 1.2]}}}, "in_rev-vdW-DF2": {"apart": {"CHCCH*": "C to 1 Co and 1 Si (×2); C to 1 Si", "CHCC*": "C to 1 Co and 1 Si (×2)", "H*": "H to 1 Co and 1 Si"}, "along_the_path": {"before": {"eV_against_the_top_on_the_structures_mesh": -0.42, "parting_C1–H2_Å": 1.12, "bonded": "C to 1 Co and 1 Si (×2)"}, "top": {"eV_against_the_top_on_the_structures_mesh": 0.0, "parting_C1–H2_Å": 1.62, "bonded": "C to 1 Co and 1 Si (×2); H to 1 Co"}, "after": {"eV_against_the_top_on_the_structures_mesh": -0.63, "parting_C1–H2_Å": 2.73, "bonded": "C to 1 Co and 1 Si (×2); H to 1 Co and 1 Si"}}, "at_the_top": {"bonds_to_the_slab_Å": {"C1–Co(s)": [1.88], "C1–Si(s)": [1.94], "H2–Co(s)": [1.54], "C4–Si(s)": [1.93], "C4–Co(s)": [2.08]}, "own_bonds_Å": {"C1–C3": 1.28, "C3–C4": 1.38, "C4–H5": 1.1}, "bader_charge_e": -1.53, "bader_charges_e": {"C1": -0.68, "H2": -0.02, "C3": -0.25, "C4": -0.66, "H5": 0.08}, "work_function_eV": {"clean": 5.09, "with_it": 4.95}, "d_band_centre_of_the_bonded_atoms_when_clean_eV": -1.17, "largest_move_of_a_slab_atom_Å": 0.2, "wavenumbers_cm-1": "837i 206 270 321 371 398 451 487 548 708 1072 1131 1775 1814 3005", "structure_Å": "C1 0.00 0.00 1.14; H2 -1.19 -0.95 1.67; C3 1.14 0.43 1.54; C4 2.31 1.15 1.47; H5 2.74 1.59 2.38; Co(s) -1.23 -1.01 0.14; Si(s) -0.72 1.33 -0.08; Co(s) 3.82 0.76 0.11; Si(s) 2.05 2.33 -0.04"}}, "run_times": ["a search for a fragment's poses with the learned potential PET-MAD (95 atoms): 619 s on 16 vCPUs (AMD EPYC).", "a search for a step's saddles with the learned potential PET-MAD (95 atoms): 1,311 s on 16 vCPUs (Intel Xeon).", "rev-vdW-DF2 search for a saddle and its ends in our DFT code, with the learned potential PET-MAD choosing the steps, 2 runs (95 atoms): 1,111 to 2,001 s each on 16 vCPUs (Intel Xeon).", "rev-vdW-DF2 relaxation of a slab in our DFT code (90 atoms): 25 s on 16 vCPUs (AMD EPYC).", "rev-vdW-DF2 single point on a slab in our DFT code, with a search for lower electronic states, 3 runs (90 to 95 atoms): 28 to 350 s each on 16 vCPUs (AMD EPYC).", "r²SCAN+rVV10 single point on a slab in our DFT code, with a search for lower electronic states, 2 runs (90 to 95 atoms): 162 to 234 s each on 16 vCPUs (Intel Xeon).", "optB88-vdW single point on a slab in our DFT code, with a search for lower electronic states, 2 runs (90 to 95 atoms): 46 to 73 s each on 16 vCPUs (Intel Xeon).", "RPBE single point on a slab in our DFT code, with a search for lower electronic states, 2 runs (90 to 95 atoms): 40 to 50 s each on 16 vCPUs (AMD EPYC, Intel Xeon).", "searches for saddles and their ends with a learned potential, and not DFT (95 atoms): 13 s on one shared H100.", "rev-vdW-DF2 force constants of an adsorbate by finite differences in our DFT code (95 atoms): 754 s on 16 vCPUs (Intel Xeon)."]}